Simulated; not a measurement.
{"series": "A molecule breaks one of a surface atom's bonds (the etchant: HF; the surface: amorphous Si₃N₄ with 4.3 NH₂ and 4.3 NH per nm²; the site: 1; the bond: to *N (a back bond); the atom's end groups: (NH₂); the atom's bonds to the solid: 3)", "what_changes": "the proton's relay", "about": "These values are gathered from the members' own records, and the series may have further members that aren't given here. A pair of members is compared in the methods that have both. The methods disagree on it if two put it in opposite orders, each by more than any stated margin, and it's otherwise too close to tell if one is within that margin. Signs are counted likewise. A percentage is null where the mean size is within the margin. Agreement between methods doesn't show that they're right.", "quantities": [{"quantity": "the barrier from the lowest earlier minimum on the surface to the saddle, in eV", "methods_and_checks": ["Plane-wave PAW DFT on slabs in VASP 6.6.1, with no zero-point terms. A learned potential proposed the structures, r²SCAN+rVV10 converged them, and any other method is a single point on those. Where 17 saddles from the same search were set against experiments, mostly for small molecules on silicon and metals, r²SCAN+rVV10's energy from the gas was off by 0.38 eV on average (70% of their mean size), and too low in 16. Against seven measured activation energies of eliminations from silanes, halodisilanes and germanes in the gas, r²SCAN+rVV10 with zero-point terms was off by 0.18 eV on average (8%), and missed our mark on the changes between like reactions (0.28 eV off, or about 100% of their mean size). On those molecules ωB97M-V (7%) and CCSD(T) (5%) met our marks. The highest step of one atom's removal didn't predict the measured activation energies of eight whole etches of Si and SiO₂, and missed our mark. Three of those, all by halogens or their atoms, had a stage for which no path to a stable product was found, and the other five were off by 0.8 eV on average (about 80%). These checks, and any counts of repeated searches, are from calculations in our DFT code, another code. The quickest 26 of 28 steps that were searched afresh in both codes had the same sort of outcome, though in one a search found only a part of the path. Their r²SCAN+rVV10 barriers and other energies differed by a mean 0.018 eV (under 2%), and by at most 0.05 eV but for two reaction energies (0.13 and 0.28 eV), whose searches probably found different products. The other 2 weren't compared. RPBE has no dispersion term, so can put a state that dispersion binds, as it does a large adsorbed molecule, far too high. The methods' agreement is therefore also counted without it."], "members": [{"member": "H₂O", "note": "Its own record lists a doubt.", "r²SCAN+rVV10": 1.2, "HSE06-D3(BJ)": 1.34, "rev-vdW-DF2": 1.25, "RPBE": 1.38}, {"member": "NH₃", "note": "Only a later part of the step has a saddle. Its adsorbed state has a molecule bonded to another atom than the reacting one, and a rise from there includes any release of that."}, {"member": "a group of the surface", "note": "Its own record lists a doubt.", "r²SCAN+rVV10": 1.43, "HSE06-D3(BJ)": 1.53, "rev-vdW-DF2": 1.37, "RPBE": 1.55}, {"member": "none", "note": "Its own record lists a doubt.", "r²SCAN+rVV10": 0.9, "HSE06-D3(BJ)": 1.02, "rev-vdW-DF2": 0.86, "RPBE": 1.05}], "agreement": {"margin": 0.03, "all methods but RPBE": {"on_each_member's_sign": {"agree": 3, "disagree": 0}, "on_each_pair's_order": {"agree": 3, "disagree": 0}}, "all methods": {"on_each_member's_sign": {"agree": 3, "disagree": 0}, "on_each_pair's_order": {"agree": 3, "disagree": 0}}, "HSE06-D3(BJ) against r²SCAN+rVV10": {"on_each_member's_sign": {"agree": 3, "disagree": 0}, "on_each_pair's_order": {"agree": 3, "disagree": 0}, "mean_difference": 0.12, "mean_absolute_difference_as_percent_of_the_mean_size": 10.2, "mean_absolute_difference_in_changes_between_members_as_percent_of_their_mean_size": 7.5}, "rev-vdW-DF2 against r²SCAN+rVV10": {"on_each_member's_sign": {"agree": 3, "disagree": 0}, "on_each_pair's_order": {"agree": 3, "disagree": 0}, "mean_difference": -0.0167, "mean_absolute_difference_as_percent_of_the_mean_size": 4.2, "mean_absolute_difference_in_changes_between_members_as_percent_of_their_mean_size": 20.8}, "RPBE against r²SCAN+rVV10": {"on_each_member's_sign": {"agree": 3, "disagree": 0}, "on_each_pair's_order": {"agree": 3, "disagree": 0}, "mean_difference": 0.15, "mean_absolute_difference_as_percent_of_the_mean_size": 12.7, "mean_absolute_difference_in_changes_between_members_as_percent_of_their_mean_size": 11.3}}}, {"quantity": "the largest rise on the whole way from the reactants to the products, any desorption included, in eV", "methods_and_checks": ["Plane-wave PAW DFT on slabs in VASP 6.6.1, with no zero-point terms. A learned potential proposed the structures, r²SCAN+rVV10 converged them, and any other method is a single point on those. Where 17 saddles from the same search were set against experiments, mostly for small molecules on silicon and metals, r²SCAN+rVV10's energy from the gas was off by 0.38 eV on average (70% of their mean size), and too low in 16. Against seven measured activation energies of eliminations from silanes, halodisilanes and germanes in the gas, r²SCAN+rVV10 with zero-point terms was off by 0.18 eV on average (8%), and missed our mark on the changes between like reactions (0.28 eV off, or about 100% of their mean size). On those molecules ωB97M-V (7%) and CCSD(T) (5%) met our marks. The highest step of one atom's removal didn't predict the measured activation energies of eight whole etches of Si and SiO₂, and missed our mark. Three of those, all by halogens or their atoms, had a stage for which no path to a stable product was found, and the other five were off by 0.8 eV on average (about 80%). These checks, and any counts of repeated searches, are from calculations in our DFT code, another code. The quickest 26 of 28 steps that were searched afresh in both codes had the same sort of outcome, though in one a search found only a part of the path. Their r²SCAN+rVV10 barriers and other energies differed by a mean 0.018 eV (under 2%), and by at most 0.05 eV but for two reaction energies (0.13 and 0.28 eV), whose searches probably found different products. The other 2 weren't compared. RPBE has no dispersion term, so can put a state that dispersion binds, as it does a large adsorbed molecule, far too high. The methods' agreement is therefore also counted without it."], "members": [{"member": "H₂O", "note": "Its own record lists a doubt.", "r²SCAN+rVV10": 1.2, "HSE06-D3(BJ)": 1.34, "rev-vdW-DF2": 1.25, "RPBE": 1.38}, {"member": "NH₃", "note": "Only a later part of the step has a saddle. Its adsorbed state has a molecule bonded to another atom than the reacting one, and a rise from there includes any release of that."}, {"member": "a group of the surface", "note": "Its own record lists a doubt.", "r²SCAN+rVV10": 1.43, "HSE06-D3(BJ)": 1.53, "rev-vdW-DF2": 1.37, "RPBE": 1.55}, {"member": "none", "note": "Its own record lists a doubt.", "r²SCAN+rVV10": 0.9, "HSE06-D3(BJ)": 1.02, "rev-vdW-DF2": 0.86, "RPBE": 1.05}], "agreement": {"margin": 0.03, "all methods but RPBE": {"on_each_member's_sign": {"agree": 3, "disagree": 0}, "on_each_pair's_order": {"agree": 3, "disagree": 0}}, "all methods": {"on_each_member's_sign": {"agree": 3, "disagree": 0}, "on_each_pair's_order": {"agree": 3, "disagree": 0}}, "HSE06-D3(BJ) against r²SCAN+rVV10": {"on_each_member's_sign": {"agree": 3, "disagree": 0}, "on_each_pair's_order": {"agree": 3, "disagree": 0}, "mean_difference": 0.12, "mean_absolute_difference_as_percent_of_the_mean_size": 10.2, "mean_absolute_difference_in_changes_between_members_as_percent_of_their_mean_size": 7.5}, "rev-vdW-DF2 against r²SCAN+rVV10": {"on_each_member's_sign": {"agree": 3, "disagree": 0}, "on_each_pair's_order": {"agree": 3, "disagree": 0}, "mean_difference": -0.0167, "mean_absolute_difference_as_percent_of_the_mean_size": 4.2, "mean_absolute_difference_in_changes_between_members_as_percent_of_their_mean_size": 20.8}, "RPBE against r²SCAN+rVV10": {"on_each_member's_sign": {"agree": 3, "disagree": 0}, "on_each_pair's_order": {"agree": 3, "disagree": 0}, "mean_difference": 0.15, "mean_absolute_difference_as_percent_of_the_mean_size": 12.7, "mean_absolute_difference_in_changes_between_members_as_percent_of_their_mean_size": 11.3}}}, {"quantity": "the saddle's energy from the gas, in eV", "methods_and_checks": ["Plane-wave PAW DFT on slabs in VASP 6.6.1, with no zero-point terms. A learned potential proposed the structures, r²SCAN+rVV10 converged them, and any other method is a single point on those. Where 17 saddles from the same search were set against experiments, mostly for small molecules on silicon and metals, r²SCAN+rVV10's energy from the gas was off by 0.38 eV on average (70% of their mean size), and too low in 16. Against seven measured activation energies of eliminations from silanes, halodisilanes and germanes in the gas, r²SCAN+rVV10 with zero-point terms was off by 0.18 eV on average (8%), and missed our mark on the changes between like reactions (0.28 eV off, or about 100% of their mean size). On those molecules ωB97M-V (7%) and CCSD(T) (5%) met our marks. The highest step of one atom's removal didn't predict the measured activation energies of eight whole etches of Si and SiO₂, and missed our mark. Three of those, all by halogens or their atoms, had a stage for which no path to a stable product was found, and the other five were off by 0.8 eV on average (about 80%). These checks, and any counts of repeated searches, are from calculations in our DFT code, another code. The quickest 26 of 28 steps that were searched afresh in both codes had the same sort of outcome, though in one a search found only a part of the path. Their r²SCAN+rVV10 barriers and other energies differed by a mean 0.018 eV (under 2%), and by at most 0.05 eV but for two reaction energies (0.13 and 0.28 eV), whose searches probably found different products. The other 2 weren't compared. RPBE has no dispersion term, so can put a state that dispersion binds, as it does a large adsorbed molecule, far too high. The methods' agreement is therefore also counted without it."], "members": [{"member": "H₂O", "note": "Its own record lists a doubt.", "r²SCAN+rVV10": -0.54, "HSE06-D3(BJ)": -0.35, "rev-vdW-DF2": -0.43, "RPBE": 0.36}, {"member": "NH₃", "note": "Only a later part of the step has a saddle. Its adsorbed state has a molecule bonded to another atom than the reacting one, and a rise from there includes any release of that."}, {"member": "a group of the surface", "note": "Its own record lists a doubt.", "r²SCAN+rVV10": 0.42, "HSE06-D3(BJ)": 0.59, "rev-vdW-DF2": 0.4, "RPBE": 0.91}, {"member": "none", "note": "Its own record lists a doubt.", "r²SCAN+rVV10": -0.12, "HSE06-D3(BJ)": 0.08, "rev-vdW-DF2": -0.11, "RPBE": 0.41}], "agreement": {"margin": 0.03, "all methods but RPBE": {"on_each_member's_sign": {"agree": 2, "disagree": 1}, "on_each_pair's_order": {"agree": 3, "disagree": 0}}, "all methods": {"on_each_member's_sign": {"agree": 1, "disagree": 2}, "on_each_pair's_order": {"agree": 3, "disagree": 0}}, "HSE06-D3(BJ) against r²SCAN+rVV10": {"on_each_member's_sign": {"agree": 2, "disagree": 1}, "on_each_pair's_order": {"agree": 3, "disagree": 0}, "mean_difference": 0.187, "mean_absolute_difference_as_percent_of_the_mean_size": 51.9, "mean_absolute_difference_in_changes_between_members_as_percent_of_their_mean_size": 3.1}, "rev-vdW-DF2 against r²SCAN+rVV10": {"on_each_member's_sign": {"agree": 3, "disagree": 0}, "on_each_pair's_order": {"agree": 3, "disagree": 0}, "mean_difference": 0.0333, "mean_absolute_difference_as_percent_of_the_mean_size": 13.0, "mean_absolute_difference_in_changes_between_members_as_percent_of_their_mean_size": 13.5}, "RPBE against r²SCAN+rVV10": {"on_each_member's_sign": {"agree": 1, "disagree": 2}, "on_each_pair's_order": {"agree": 3, "disagree": 0}, "mean_difference": 0.64, "mean_absolute_difference_as_percent_of_the_mean_size": 177.8, "mean_absolute_difference_in_changes_between_members_as_percent_of_their_mean_size": 42.7}}}, {"quantity": "the adsorption energy, in eV", "methods_and_checks": ["Plane-wave PAW DFT on slabs in VASP 6.6.1, with no zero-point terms. A learned potential proposed the structures, r²SCAN+rVV10 converged them, and any other method is a single point on those. Where 17 saddles from the same search were set against experiments, mostly for small molecules on silicon and metals, r²SCAN+rVV10's energy from the gas was off by 0.38 eV on average (70% of their mean size), and too low in 16. Against seven measured activation energies of eliminations from silanes, halodisilanes and germanes in the gas, r²SCAN+rVV10 with zero-point terms was off by 0.18 eV on average (8%), and missed our mark on the changes between like reactions (0.28 eV off, or about 100% of their mean size). On those molecules ωB97M-V (7%) and CCSD(T) (5%) met our marks. The highest step of one atom's removal didn't predict the measured activation energies of eight whole etches of Si and SiO₂, and missed our mark. Three of those, all by halogens or their atoms, had a stage for which no path to a stable product was found, and the other five were off by 0.8 eV on average (about 80%). These checks, and any counts of repeated searches, are from calculations in our DFT code, another code. The quickest 26 of 28 steps that were searched afresh in both codes had the same sort of outcome, though in one a search found only a part of the path. Their r²SCAN+rVV10 barriers and other energies differed by a mean 0.018 eV (under 2%), and by at most 0.05 eV but for two reaction energies (0.13 and 0.28 eV), whose searches probably found different products. The other 2 weren't compared. RPBE has no dispersion term, so can put a state that dispersion binds, as it does a large adsorbed molecule, far too high. The methods' agreement is therefore also counted without it."], "members": [{"member": "H₂O", "note": "Its own record lists a doubt.", "r²SCAN+rVV10": -1.74, "HSE06-D3(BJ)": -1.69, "rev-vdW-DF2": -1.68, "RPBE": -1.02}, {"member": "NH₃", "note": "Its own record lists a doubt. Its path starts with one bond already parted, for which no saddle was located. Its adsorbed state has a molecule bonded to another atom than the reacting one, and a rise from there includes any release of that.", "r²SCAN+rVV10": -1.69, "HSE06-D3(BJ)": -1.59, "rev-vdW-DF2": -1.62, "RPBE": -0.73}, {"member": "a group of the surface", "note": "Its own record lists a doubt.", "r²SCAN+rVV10": -1.01, "HSE06-D3(BJ)": -0.94, "rev-vdW-DF2": -0.97, "RPBE": -0.64}, {"member": "none", "note": "Its own record lists a doubt.", "r²SCAN+rVV10": -1.01, "HSE06-D3(BJ)": -0.94, "rev-vdW-DF2": -0.97, "RPBE": -0.64}], "agreement": {"margin": 0.03, "all methods but RPBE": {"on_each_member's_sign": {"agree": 4, "disagree": 0}, "on_each_pair's_order": {"agree": 5, "disagree": 0, "too_close_to_tell": 1}}, "all methods": {"on_each_member's_sign": {"agree": 4, "disagree": 0}, "on_each_pair's_order": {"agree": 5, "disagree": 0, "too_close_to_tell": 1}}, "HSE06-D3(BJ) against r²SCAN+rVV10": {"on_each_member's_sign": {"agree": 4, "disagree": 0}, "on_each_pair's_order": {"agree": 5, "disagree": 0, "too_close_to_tell": 1}, "mean_difference": 0.0725, "mean_absolute_difference_as_percent_of_the_mean_size": 5.3, "mean_absolute_difference_in_changes_between_members_as_percent_of_their_mean_size": 5.2}, "rev-vdW-DF2 against r²SCAN+rVV10": {"on_each_member's_sign": {"agree": 4, "disagree": 0}, "on_each_pair's_order": {"agree": 5, "disagree": 0, "too_close_to_tell": 1}, "mean_difference": 0.0525, "mean_absolute_difference_as_percent_of_the_mean_size": 3.9, "mean_absolute_difference_in_changes_between_members_as_percent_of_their_mean_size": 3.8}, "RPBE against r²SCAN+rVV10": {"on_each_member's_sign": {"agree": 4, "disagree": 0}, "on_each_pair's_order": {"agree": 5, "disagree": 0, "too_close_to_tell": 1}, "mean_difference": 0.605, "mean_absolute_difference_as_percent_of_the_mean_size": 44.4, "mean_absolute_difference_in_changes_between_members_as_percent_of_their_mean_size": 73.9}}}, {"quantity": "the reaction energy, in eV", "methods_and_checks": ["Plane-wave PAW DFT on slabs in VASP 6.6.1, with no zero-point terms. A learned potential proposed the structures, r²SCAN+rVV10 converged them, and any other method is a single point on those. Where 17 saddles from the same search were set against experiments, mostly for small molecules on silicon and metals, r²SCAN+rVV10's energy from the gas was off by 0.38 eV on average (70% of their mean size), and too low in 16. Against seven measured activation energies of eliminations from silanes, halodisilanes and germanes in the gas, r²SCAN+rVV10 with zero-point terms was off by 0.18 eV on average (8%), and missed our mark on the changes between like reactions (0.28 eV off, or about 100% of their mean size). On those molecules ωB97M-V (7%) and CCSD(T) (5%) met our marks. The highest step of one atom's removal didn't predict the measured activation energies of eight whole etches of Si and SiO₂, and missed our mark. Three of those, all by halogens or their atoms, had a stage for which no path to a stable product was found, and the other five were off by 0.8 eV on average (about 80%). These checks, and any counts of repeated searches, are from calculations in our DFT code, another code. The quickest 26 of 28 steps that were searched afresh in both codes had the same sort of outcome, though in one a search found only a part of the path. Their r²SCAN+rVV10 barriers and other energies differed by a mean 0.018 eV (under 2%), and by at most 0.05 eV but for two reaction energies (0.13 and 0.28 eV), whose searches probably found different products. The other 2 weren't compared. RPBE has no dispersion term, so can put a state that dispersion binds, as it does a large adsorbed molecule, far too high. The methods' agreement is therefore also counted without it. A relay comes back unchanged, so it can't change this energy. Any differences here only show which forms of the surface and the product each case's search found."], "members": [{"member": "H₂O", "note": "Its own record lists a doubt. It's to the lowest product found, which is at another bond or site than the path. The path's own is -0.62 eV in r²SCAN+rVV10. ", "r²SCAN+rVV10": -2.14, "HSE06-D3(BJ)": -1.98, "rev-vdW-DF2": -1.9, "RPBE": -1.66}, {"member": "NH₃", "note": "Its own record lists a doubt. Its adsorbed state has a molecule bonded to another atom than the reacting one, and a rise from there includes any release of that. It's to the lowest product found, which is at another bond or site than the path. The path's own is -0.52 eV in r²SCAN+rVV10. ", "r²SCAN+rVV10": -2.14, "HSE06-D3(BJ)": -1.98, "rev-vdW-DF2": -1.9, "RPBE": -1.66}, {"member": "a group of the surface", "note": "Its own record lists a doubt. It's to the lowest product found. The path's own is -2.14 eV in r²SCAN+rVV10.", "r²SCAN+rVV10": -2.21, "HSE06-D3(BJ)": -2.07, "rev-vdW-DF2": -1.98, "RPBE": -1.67}, {"member": "none", "note": "Its own record lists a doubt. It's to the lowest product found. The path's own is -1.81 eV in r²SCAN+rVV10. ", "r²SCAN+rVV10": -2.14, "HSE06-D3(BJ)": -1.98, "rev-vdW-DF2": -1.9, "RPBE": -1.66}], "agreement": {"margin": 0.03, "all methods but RPBE": {"on_each_member's_sign": {"agree": 4, "disagree": 0}, "on_each_pair's_order": {"agree": 3, "disagree": 0, "too_close_to_tell": 3}}, "all methods": {"on_each_member's_sign": {"agree": 4, "disagree": 0}, "on_each_pair's_order": {"agree": 0, "disagree": 0, "too_close_to_tell": 6}}, "HSE06-D3(BJ) against r²SCAN+rVV10": {"on_each_member's_sign": {"agree": 4, "disagree": 0}, "on_each_pair's_order": {"agree": 3, "disagree": 0, "too_close_to_tell": 3}, "mean_difference": 0.155, "mean_absolute_difference_as_percent_of_the_mean_size": 7.2, "mean_absolute_difference_in_changes_between_members_as_percent_of_their_mean_size": 28.6}, "rev-vdW-DF2 against r²SCAN+rVV10": {"on_each_member's_sign": {"agree": 4, "disagree": 0}, "on_each_pair's_order": {"agree": 3, "disagree": 0, "too_close_to_tell": 3}, "mean_difference": 0.238, "mean_absolute_difference_as_percent_of_the_mean_size": 11.0, "mean_absolute_difference_in_changes_between_members_as_percent_of_their_mean_size": 14.3}, "RPBE against r²SCAN+rVV10": {"on_each_member's_sign": {"agree": 4, "disagree": 0}, "on_each_pair's_order": {"agree": 0, "disagree": 0, "too_close_to_tell": 6}, "mean_difference": 0.495, "mean_absolute_difference_as_percent_of_the_mean_size": 22.9, "mean_absolute_difference_in_changes_between_members_as_percent_of_their_mean_size": 85.7}}}]}